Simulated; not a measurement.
{"formula": "Nb2Fe3Rh", "space_group": "P6_3/mmc", "property": "magnetocrystalline anisotropy and orbital moments", "method": {"name": "r²SCAN with spin–orbit coupling, in the projected form, by second variation, summed by tetrahedra, without the spins' canting", "program": "dft", "known_error": "On 20 ferromagnetic metals in our tests, given their measured structures and orders, it had the measured easy direction for 16 and the anisotropy constant within a factor of two for 10, but another order can reverse its sign. r²SCAN has no unique form for spins that can tilt. On 60 random magnets with small cells, in the DFT code but with smearing, older PAW data and coarser k-meshes, the spin–orbit part in its multicollinear form, which we trust less, differed from the projected form's by a median of 21%, and had the other sign for 6."}, "notes": ["In the calculated order, spins are parallel out to 4.26 Å, and opposed in all of the Fe–Fe pairs at 4.33 Å and in 2/5 at 4.92 Å. The real crystal's pattern can be another.", "The anisotropy is for 0 K, and includes the dipolar energy. We haven't tested the orbital moments against measurements.", "The remaining notes are on the crystal's structure and ground state.", "r²SCAN puts the magnetic metals Cr, Fe and Co too low in energy beside many of their compounds, so one that has been made can seem unstable, most of all where that element is among its competing phases.", "r²SCAN can give a metal moments that are too large, or that the real one lacks, and can choose the wrong order."], "structure": {"cell": {"a": 4.918, "c": 8.134}, "sites": [["Nb", "4f", "1/3", "2/3", 0.0574], ["Fe", "6h", 0.8269, 0.6538, 0.25], ["Rh", "2a", 0, 0, 0]], "relaxed_in": "r²SCAN", "starting_structure": "a calculated one from the Alexandria database"}, "values": {"anisotropy_constant_MJ_per_m3": -0.92, "anisotropy_energy_meV_per_magnetic_atom": -0.16, "easy_plane_at_right_angles_to": "c", "direction_is_clear_of_the_k_point_error": true, "orbital_moments_μB": {"spins along c": {"Nb": -0.012, "Fe": 0.059}, "spins along a": {"Nb": -0.005, "Fe": 0.06}}}, "ground_state": {"method": "r²SCAN", "program": "dft", "energy_above_hull_meV_per_atom": 59, "magnetic_order": "antiferromagnetic"}, "notes_on_the_results": {"notes": ["Spin–orbit coupling is added to the collinear state by second variation. In r²SCAN the spin moments within atomic spheres are Nb ±0.03, Fe ±2.72 μB.", "The spins lie in the plane at right angles to c. Along c they cost 0.163 meV per magnetic atom more, so K = −0.92 MJ/m³, to within about 0.29 from the k-points and how they are summed.", "In meV per magnetic atom, the energy along a less that along c is made of +0.080 from spin–orbit coupling in second variation with smearing, −0.104 from removing the smearing and −0.139 from the dipolar fields between the atoms (without a sample's shape). Half the change in each element's spin–orbit energy is Nb +0.046, Fe +0.132, Rh −0.110. That splits what two elements cause together equally between them, and would add up to the first part if second order were exact. The shares leave out what removing the smearing adds, so they are at best a rough guide to which element causes the anisotropy.", "Orbital moments are means over a site's atoms, projected on orthogonalised (Löwdin) atomic orbitals, in second variation, and positive where parallel to the atom's spin.", "The dipolar part is summed over the spin density of the run without spin–orbit coupling. It leaves out each atom's field on itself, taking an atom to be all the points that lie nearest to it.", "In its projected form, r²SCAN sees the spin density only along the direction that is being tested, so a tilt of the spins away from that direction has no exchange field. Symmetry lets the spins cant when they lie along some of these directions. The projected form leaves out the energy of that canting, which can exceed the whole anisotropy, and reverse its sign.", "The finest k-mesh has 8,640 points. The directions' energies are summed on it by tetrahedra, which have no smearing but converge more slowly with the k-mesh. The density, the spin and orbital moments and the elements' shares have a Gaussian smearing of 0.1 eV. The PAW data and the cutoff, of 561 eV, are the defaults of the DFT code."]}, "run_times": {"this_property": ["r²SCAN single point (12 atoms, 320 k-points, spin-polarised): 49 s on 4 vCPUs (Intel Xeon).", "NumPy and SciPy, dipolar sum over the spin density: 9 s on 4 vCPUs (Intel Xeon).", "r²SCAN single point with force-theorem magnetic anisotropy, continued from the converged state, 2 runs (12 atoms, 320 k-points, spin-polarised): 7.0 min (2,560-point k-mesh for the non-self-consistent bands) and 15 min (8,640-point k-mesh for the non-self-consistent bands) on 4 vCPUs (Intel Xeon).", "Together these used 92 vCPU-minutes."]}}